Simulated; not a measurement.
{"formula": "MgTi2Pd4Zn", "space_group": "R-3m", "property": "plasma frequency and Fermi velocity", "method": {"name": "r²SCAN", "program": "The DFT code and BoltzTraP2 26.3.1", "known_error": "In our tests on 28 metals, its plasma frequencies missed the measured ones by 13% in the median and were mostly too high, most of all in the magnets Fe and FeSn, at 1.7 and 2.6 times the measured."}, "notes": ["BoltzTraP2 interpolated the bands from 1248 irreducible k-points. The sums over the Fermi surface are at 300 K, without spin–orbit coupling. The plasma frequency is Drude's, unscreened. All electrons are taken to have one mean free path λ, which isn't calculated. Correlations that make electrons heavier are left out."], "values": {"plasma_frequency_eV": 4.4, "rms_fermi_velocity_1e5_m_per_s": 3.99, "resistivity_times_mean_free_path_1e-16_ohm_m2": 10.6, "lowest_plasma_frequency_eV": 4.39, "highest_plasma_frequency_eV": 4.4, "resistivity_times_mean_free_path_along_best_axis_1e-16_ohm_m2": 10.5, "resistivity_times_mean_free_path_along_worst_axis_1e-16_ohm_m2": 10.6}, "structure": {"cell": {"a": 4.408, "c": 21.626}, "sites": [["Mg", "3a", 0, 0, 0], ["Ti", "6c", 0, 0, 0.2479], ["Pd", "6c", 0, 0, 0.1253], ["Pd", "6c", 0, 0, 0.3761], ["Zn", "3b", 0, 0, 0.5]], "relaxed_in": "r²SCAN", "starting_structure": "a calculated one from the Alexandria database"}, "ground_state": {"method": "r²SCAN", "program": "dft", "energy_above_hull_meV_per_atom": 43, "magnetic_order": "none"}, "notes_on_the_results": {"notes": ["The plasma frequency is 4.40 eV in the ab plane and 4.39 along c, with a root mean square of 4.40. On their own k-mesh, these sums have 0.71 states per eV and atom at the Fermi level.", "The resistivity times λ is 10.5 × 10⁻¹⁶ Ω m² in the ab plane and 10.6 along c, with a harmonic mean of 10.6."]}, "run_times": {"this_property": ["r²SCAN single point with band energies, 2 runs (8 atoms, 392 k-points): 16 s (bands at 88 k-points) and 24 s (bands at 169 k-points) on 4 vCPUs (AMD EPYC).", "r²SCAN single point with band energies, 5 runs (8 atoms, 392 k-points): from 12 s to 19 s (both of those: bands at 320 k-points) on 16 vCPUs (AMD EPYC), summing to 75 s.", "BoltzTraP2, band interpolation and Boltzmann transport, 4 runs (8 atoms, 6 bands): from 5 s (88 irreducible k-points) to 12 s (1,248 irreducible k-points) on 4 vCPUs (AMD EPYC), summing to 28 s.", "Together these used 25 vCPU-minutes."]}}